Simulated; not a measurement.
{"formula": "CuSO4", "space_group": "Pnma", "property": "relaxed structure and ground state", "method": {"name": "LDA", "program": "dft", "in_general": "The crystal is relaxed with density functional theory in a plane-wave PAW code, using LDA, the local density approximation, with spin. DFT starts from a learned potential's guess (PET-MAD or PET-OMat) where that lies near the starting structure, and from the starting structure too where the guess goes far. A few collinear magnetic orders are tried wherever a moment survives, and the relaxation keeps the starting symmetry unless such an order lowers it. All this is at 0 K, for perfectly ordered crystals, without zero-point energy, spin–orbit coupling, a Hubbard U or long-range dispersion forces.", "caveats": ["Its PAW files were made for PBE, and in tests two programs' LDA formation energies typically differed by 0.01 eV per atom, and by 0.02 in oxides."]}, "caution": "Some of these results are doubtful; see the notes after them.", "values": {"volume_Å3_per_atom": 10.79, "density_g_per_cm3": 4.09, "formation_energy_eV_per_atom": -1.353, "band_gap_eV": 0.22, "least_direct_gap_eV": 0.36, "magnetic_order": "antiferromagnetic", "net_spin_moment_μB_per_formula_unit": 0.0, "largest_atomic_spin_moment_μB": 0.51}, "structure": {"cell": {"a": 8.272, "b": 6.513, "c": 4.808}, "sites": [["Cu", "4a", 0, 0, 0], ["S", "4c", 0.1835, 0.25, 0.4517], ["O", "4c", 0.1329, 0.25, 0.741], ["O", "4c", 0.3687, 0.25, 0.431], ["O", "8d", 0.1315, 0.0608, 0.3109]], "relaxed_in": "LDA", "starting_structure": "a measured one from the Crystallography Open Database", "before_relaxation": {"space_group": "Pnma", "cell": {"a": 8.409, "b": 6.709, "c": 4.833}, "sites": [["Cu", "4a", 0, 0, 0], ["S", "4c", 0.1836, 0.25, 0.4498], ["O", "4c", 0.1293, 0.25, 0.7353], ["O", "4c", 0.3646, 0.25, 0.4385], ["O", "8d", 0.1328, 0.0674, 0.3083]]}}, "measured": ["Measured at an unlisted temperature: a = 8.409 Å, b = 6.709 Å and c = 4.833 Å (Wildner and Giester, Mineralogy and Petrology, 1988; COD 9009830). The relaxed volume is 5.0% smaller. In the measured cell, the relaxed fractional coordinates put every atom within 0.05 Å of its measured place."], "notes_on_the_results": {"notes": ["Relaxed CuSO₄: space group Pnma, 24 atoms in the primitive cell, 10.79 Å³ per atom, 4.09 g/cm³", "Neighbours: Cu has 6 O (2 at 1.89, 2 at 1.99 and 2 at 2.33 Å) [CuO₆ octahedron, uneven bonds, angles 77 to 103°]. S has 4 O (1 at 1.45, 2 at 1.47 and 1 at 1.54 Å). O1 has 1 S at 1.45 Å and 2 Cu at 2.33 Å. O2 has 1 S at 1.54 Å and 2 Cu at 1.99 Å. O3 has 1 S at 1.47 Å and 1 Cu at 1.89 Å (S–O–Cu 135°). The shortest Cu–Cu distance is 3.26 Å.", "Formation energy: −1.353 eV per atom, from fcc Cu (space group Fm-3m), orthorhombic S₈ (space group Fddd) and O₂ molecules.", "Magnetism: antiferromagnetic, with no net moment. Spins are opposed in all of the Cu–Cu pairs at 3.26 Å. The spins form alternating (010) layers, 3.3 Å apart. The moments within atomic spheres, whose radii are about 0.4 of each atom's shortest bond and so grow with it, are Cu ±0.51 μB.", "This is the lowest state found from 16 collinear starts. On the structure relaxed from parallel spins, rougher runs with fewer k-points give the states these energies in meV per Cu, by the share of Cu–Cu pairs that are opposed: all at 3.24 Å and 2/3 at 4.79 Å, −36; this order (all at 3.24 Å and none at 4.79 Å), −34; all at 3.24 Å and 1/3 at 4.79 Å, −30; half at 3.24 Å and 2/3 at 4.79 Å, −25; parallel, 0. With each relaxed and with the full k-points, this state lies 37 meV per Cu below parallel spins. The order that is lowest in the list has no final run to set against this one, so the pattern of the opposed spins is in doubt. The list leaves out further states, from −25 up.", "Band gap (LDA): 0.22 eV, indirect, from Γ to the zone-boundary point k = (0, 0.5, 0). The least direct gap is 0.36 eV, at a point near k = (0.27, 0.27, 0.01). Here k is in the reciprocal axes of the conventional cell."], "on_the_method": {"caveats": ["The order that is lowest in the list has no final run to set against this one, so the pattern of the opposed spins is in doubt."]}}, "run_times": {"this_calculation": ["LDA single point, 10 runs (24 atoms): from 7 s (72 k-points, light settings) to 2.0 min (80 k-points, spin-polarised, light settings) on 4 vCPUs (AMD EPYC), summing to 6.7 min.", "LDA single point, 15 runs (spin-polarised): from 12 s (48 atoms, 36 k-points, light settings) to 48 s (48 atoms, 45 k-points, light settings) on 16 vCPUs, summing to 5.6 min.", "LDA relaxation, 2 runs (24 atoms, spin-polarised): 38 s (72 k-points, 7 steps) and 1.8 min (144 k-points, 8 steps) on 16 vCPUs (AMD EPYC).", "LDA single point with band energies, 3 runs (24 atoms, 160 k-points, spin-polarised): from 19 s (bands at 30 k-points) to 29 s (bands at 166 k-points) on 16 vCPUs (AMD EPYC), summing to 68 s.", "Together these used 2.9 vCPU-hours."]}}